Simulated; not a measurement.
{"conductor": "Rh (fcc)", "space_group": "Fm-3m (225)", "shape": "a free-standing (100) film", "atoms_in_the_bare_cut's_repeat": "Rh4", "cover_on_the_upper_face": "N", "nominal_thickness_nm_at_r²SCAN's_lattice": 0.76, "series": ["The (100) films of Rh (fcc), with N on the upper face", "Covers on the 0.76 nm (100) film of Rh (fcc)"], "about": "The ballistic conductance counts the channels that are open along the current, with the atoms at rest. It's the most that this perfect periodic structure could pass, with ideal contacts, and isn't a resistivity: a real line conducts far less once it's longer than a mean free path, and roughness can scatter its surface's states most.", "method": "Plane-wave PAW DFT in VASP, in r²SCAN, PBEsol and RPBE, at 450 eV, with the datasets N and Rh_pv, about 13 Å of vacuum and no dipole correction. The structure is r²SCAN's, and in PBEsol and RPBE it's scaled evenly to that method's own bulk volume, without being relaxed again. The self-consistent run, which gives the work function, has a Gaussian smearing of 0.06 eV, and k-points that span 60 Å or more. In its fixed potential we took the bands and their slopes at 702 k-points in r²SCAN, on a mesh that is 3 times as fine near the Fermi level. Our own script then continued each level linearly across its cell of that mesh, found the chemical potential at 300 K, and averaged the number of open channels over the electrons' energies. The bulk's values are calculated likewise, along the same direction. The nominal thickness is that of a layer that holds the conductor's atoms at the bulk's mean volume for an atom. The adsorption energy is over the bare film and half of a molecule of N2, at 0 K and with no zero-point energy, so a negative one binds. 1 fΩ m² is 10⁻¹⁵ Ω m², and one quantum is 77.5 µS.", "structure_found_by": "It's a flat cut through the crystal. It keeps r²SCAN's bulk lattice along its plane, in the shortest repeat. PBEsol relaxed all its atoms, both as cut and from a shaken start with no symmetry. The shaken one ended no lower, to within 4 meV, so r²SCAN then relaxed the other. Longer repeats and other packings weren't searched, so it needn't be the lowest form, and a real film might reconstruct or break up. One N atom in each 2 of those repeats was then set on the upper face at 6 places in turn, and the whole film was shaken and relaxed in PBEsol. Those ended up to 2.09 eV apart, and r²SCAN relaxed the lowest, in any symmetry that it nearly had and that cost it no energy. Other coverages, other orders and starts beneath the face weren't tried. The cover has one atom in every 2 repeats of the bare film, or 6.9 per nm². It's perfectly ordered, so it changes the bands but scatters nothing. Its atoms lie 3.8 Å apart, in rows that are 3.8 Å apart and run at 45° to [011] and 0° to [001]. r²SCAN's relaxation has 0.1 eV of smearing, and k-points that span 40 Å or more. With those it also tried a start with parallel moments and one with mixed signs. No moment of 0.1 μB stayed that lowers the cell by 3 meV, so the final runs start with no spin. r²SCAN was also searched again with its final run's settings, from parallel and mixed moments, and the lowest settled state is taken if it's over 3 meV lower, in that method alone and with no further relaxation. The bare film, with which it's compared, is magnetic.", "tests": "Our sums gave free electrons' exact conductance within 1% in one, two and three dimensions, but they can miscount at a node or a small gap, usually upwards, unless the mesh there is very fine. Several metals' bulk conductances are within about 1% of those that a second code, our DFT code, gave by another method, and CoSi's and CuAl2's within 3%. A finer mesh moved most tested bulks' by at most about 1%. In seven films, of Cu, Ru, Mo, NiAl, MoP, CoSi and NbAs, a cutoff of 600 eV, 5 Å more vacuum, denser k-points or a finer mesh for the bands moved r²SCAN's conductance by at most 1.1%, its excess energy by 0.4% and its work function by 0.03 eV (0.7%). ", "lab_check": "The conductance hasn't been checked against measurements. The work functions missed our check, on 24 clean faces of ten elements, in films of 1.5 nm or more, against Derry, Kern and Worth's recommended values (as arXiv:1902.07811 quotes them). On average r²SCAN's were 0.28 eV (5.9%) off, PBEsol's 0.20 eV (4.2%) and RPBE's 0.41 eV (8.7%), mostly too low, where our mark was 5%. Their changes between faces were 38 to 43% off, against a mark of 35%, though about 89% had the right sign.", "doubts": ["Some of these results are doubtful; see the notes after them."], "results": {"r²SCAN": {"ballistic_conductance_along": {"[011]": {"in_quanta_of_2e2_over_h_per_nm_of_width": 12.2, "per_area_of_the_cross_section_per_fOhm_m2": 1.24, "the_bulk's_per_fOhm_m2": 2.31, "over_the_bulk's": 0.538, "over_the_bare_film's": 0.71, "quanta_with_the_chemical_potential_shifted_by_eV": {"-0.2": 13.6, "-0.1": 14.2, "+0.1": 11.3, "+0.2": 11.9}, "conductivity_over_the_bulk's_if_all_states_had_one_lifetime": 0.334}, "[001]": {"in_quanta_of_2e2_over_h_per_nm_of_width": 13.1, "per_area_of_the_cross_section_per_fOhm_m2": 1.33, "the_bulk's_per_fOhm_m2": 2.38, "over_the_bulk's": 0.559, "over_the_bare_film's": 0.736, "quanta_with_the_chemical_potential_shifted_by_eV": {"-0.2": 14.5, "-0.1": 15.3, "+0.1": 12.3, "+0.2": 12.9}, "conductivity_over_the_bulk's_if_all_states_had_one_lifetime": 0.334}}, "density_of_states_at_the_chemical_potential_per_eV_and_atom_of_the_conductor": 1.38, "the_bulk's_density_of_states": 1.23, "mean_of_the_two_faces'_work_functions_eV": 5.26, "adsorption_energy_eV_per_atom": -0.72, "another_state_of_the_spins": {"from": "larger starting moments", "the_cell's_energy_over_the_state_above_eV": -0.001, "moments_muB": {"least": -0.11, "most": 0.25, "sum": 0.32}}}, "PBEsol": {"lengths_scaled_by": 0.9935, "ballistic_conductance_along": {"[011]": {"in_quanta_of_2e2_over_h_per_nm_of_width": 12.7, "per_area_of_the_cross_section_per_fOhm_m2": 1.3, "the_bulk's_per_fOhm_m2": 2.33, "over_the_bulk's": 0.559, "over_the_bare_film's": 0.53, "quanta_with_the_chemical_potential_shifted_by_eV": {"-0.2": 13.7, "-0.1": 14.6, "+0.1": 11.7, "+0.2": 12.6}, "conductivity_over_the_bulk's_if_all_states_had_one_lifetime": 0.342}, "[001]": {"in_quanta_of_2e2_over_h_per_nm_of_width": 13.7, "per_area_of_the_cross_section_per_fOhm_m2": 1.41, "the_bulk's_per_fOhm_m2": 2.39, "over_the_bulk's": 0.587, "over_the_bare_film's": 0.548, "quanta_with_the_chemical_potential_shifted_by_eV": {"-0.2": 14.6, "-0.1": 15.7, "+0.1": 12.8, "+0.2": 13.6}, "conductivity_over_the_bulk's_if_all_states_had_one_lifetime": 0.342}}, "density_of_states_at_the_chemical_potential_per_eV_and_atom_of_the_conductor": 1.43, "the_bulk's_density_of_states": 1.24, "mean_of_the_two_faces'_work_functions_eV": 5.32, "adsorption_energy_eV_per_atom": -1.03}, "RPBE": {"lengths_scaled_by": 1.0128, "ballistic_conductance_along": {"[011]": {"in_quanta_of_2e2_over_h_per_nm_of_width": 12.4, "per_area_of_the_cross_section_per_fOhm_m2": 1.24, "the_bulk's_per_fOhm_m2": 2.26, "over_the_bulk's": 0.55, "over_the_bare_film's": 0.612, "quanta_with_the_chemical_potential_shifted_by_eV": {"-0.2": 13.6, "-0.1": 14.1, "+0.1": 11.4, "+0.2": 12.1}, "conductivity_over_the_bulk's_if_all_states_had_one_lifetime": 0.335}, "[001]": {"in_quanta_of_2e2_over_h_per_nm_of_width": 13.2, "per_area_of_the_cross_section_per_fOhm_m2": 1.33, "the_bulk's_per_fOhm_m2": 2.33, "over_the_bulk's": 0.572, "over_the_bare_film's": 0.626, "quanta_with_the_chemical_potential_shifted_by_eV": {"-0.2": 14.4, "-0.1": 15.1, "+0.1": 12.4, "+0.2": 12.9}, "conductivity_over_the_bulk's_if_all_states_had_one_lifetime": 0.335}}, "density_of_states_at_the_chemical_potential_per_eV_and_atom_of_the_conductor": 1.58, "the_bulk's_density_of_states": 1.38, "mean_of_the_two_faces'_work_functions_eV": 5.07, "adsorption_energy_eV_per_atom": -0.3}}, "agreement_on_the_conductance_per_area": {"[011]": {"range_across_methods_as_percent_of_their_mean": 5, "it_is": "below the bulk's in every method"}, "[001]": {"range_across_methods_as_percent_of_their_mean": 6, "it_is": "below the bulk's in every method"}}, "inside_the_film": {"about": "In r²SCAN. The shares of the conductance along [011] weigh each state by its projections on the atoms' spheres, which favour d orbitals.", "layers": 4, "spacings_of_the_top_layers_in_the_bulk_and_here_A": [[1.902, 2.023], [1.902, 1.859], [1.902, 1.827]], "the_cover": {"atoms_per_nm2": 6.9, "height_over_the_conductor's_highest_atom_A": 0.67, "bonds_within_1.25_times_its_shortest_A": {"Rh": [2.02, 2.02, 2.02, 2.02]}, "percent_of_the_conductance": 1.8}, "percent_of_the_conductance_by_layer_from_the_top": [["Rh2", 20.5], ["Rh2", 24.6], ["Rh2", 25.9], ["Rh2", 27.3]]}, "structure_in_r²SCAN": {"repeat_A": [[2.6902, 2.6902, 0.0], [-2.6902, 2.6902, 0.0]], "currents'_directions": {"[011]": [1.0, 0.0, 0.0], "[001]": [0.707, 0.707, 0.0]}, "atoms_A": [["Rh", 1.434, 1.45, 7.651], ["Rh", 0.089, 0.105, 9.473], ["Rh", 1.434, 1.45, 11.338], ["Rh", 0.089, 0.105, 13.356], ["Rh", 1.434, 4.14, 7.642], ["Rh", 0.089, 2.795, 9.473], ["Rh", 1.434, 4.14, 11.328], ["Rh", 0.089, 2.795, 13.356], ["N", 1.434, 1.45, 14.025]]}, "notes_on_the_results": {"doubts": ["In r²SCAN two starts ended in different states of the spins. ", "Of the bare film. It has moments in r²SCAN, unlike the bulk in these runs. r²SCAN tends to overestimate a metal's moments, so they may be too large or spurious.", "Of the bare film. The methods differ by over half on the largest moment, which is part of their spread."]}, "run_times": ["r²SCAN relaxation of a bulk crystal, in VASP, 2 runs (1 atoms): 15 to 30 s each on 16 vCPUs (AMD EPYC).", "r²SCAN bands of a bulk crystal, in VASP (1 atoms): 231 s on 16 vCPUs (Intel Xeon).", "PBEsol relaxation of a bulk crystal, in VASP, 2 runs (1 atoms): 5 to 12 s each on 16 vCPUs (AMD EPYC).", "PBEsol bands of a bulk crystal, in VASP (1 atoms): 99 s on 16 vCPUs (AMD EPYC).", "RPBE relaxation of a bulk crystal, in VASP, 2 runs (1 atoms): 14 to 16 s each on 16 vCPUs (AMD EPYC).", "RPBE bands of a bulk crystal, in VASP (1 atoms): 103 s on 16 vCPUs (AMD EPYC).", "PBEsol relaxation of a film, in VASP, 9 runs (4 to 9 atoms): 47 to 1,321 s each on 16 vCPUs (AMD EPYC).", "r²SCAN relaxation of a film, in VASP, 3 runs (4 to 9 atoms): 136 to 309 s each on 16 vCPUs (AMD EPYC, Intel Xeon).", "r²SCAN single point of a film, in VASP, 13 runs (4 to 9 atoms): 128 to 1,816 s each on 16 vCPUs (AMD EPYC, Intel Xeon).", "r²SCAN bands of a film, in VASP, 2 runs (4 to 9 atoms): 2,739 to 3,297 s each on 16 vCPUs (AMD EPYC).", "r²SCAN single point of a bulk crystal, in VASP (1 atoms): 55 s on 16 vCPUs (AMD EPYC).", "PBEsol bands of a film, in VASP, 2 runs (4 to 9 atoms): 662 to 1,308 s each on 16 vCPUs (AMD EPYC, Intel Xeon).", "PBEsol single point of a film, in VASP, 3 runs (4 atoms): 67 to 92 s each on 16 vCPUs (AMD EPYC, Intel Xeon).", "PBEsol single point of a bulk crystal, in VASP (1 atoms): 31 s on 16 vCPUs (AMD EPYC).", "RPBE bands of a film, in VASP, 2 runs (4 to 9 atoms): 1,033 to 1,047 s each on 16 vCPUs (AMD EPYC).", "RPBE single point of a film, in VASP, 3 runs (4 atoms): 91 to 106 s each on 16 vCPUs (AMD EPYC, Intel Xeon).", "RPBE single point of a bulk crystal, in VASP (1 atoms): 21 s on 16 vCPUs (AMD EPYC).", "r²SCAN relaxation of a molecule, in VASP, 2 runs (2 atoms): 21 to 35 s each on 16 vCPUs (AMD EPYC).", "r²SCAN single point of a molecule, in VASP (2 atoms): 20 s on 16 vCPUs (AMD EPYC).", "PBEsol relaxation of a molecule, in VASP, 2 runs (2 atoms): 8 to 25 s each on 16 vCPUs (AMD EPYC, Intel Xeon).", "PBEsol single point of a molecule, in VASP (2 atoms): 11 s on 16 vCPUs (AMD EPYC).", "RPBE relaxation of a molecule, in VASP, 2 runs (2 atoms): 7 to 18 s each on 16 vCPUs (AMD EPYC, Intel Xeon).", "RPBE single point of a molecule, in VASP (2 atoms): 19 s on 16 vCPUs (AMD EPYC)."]}